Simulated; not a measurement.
{"formula": "Pb(OH)I", "space_group": "Pnma", "property": "Seebeck coefficient against doping and temperature", "of": {"carriers": "holes"}, "method": {"name": "Boltzmann equation at a constant relaxation time, on r²SCAN's bands with spin–orbit coupling", "program": "The DFT code and BoltzTraP2 26.3.1", "known_error": "In our only tests with gaps over 1 eV in r²SCAN, on three oxides and TiCoSb, whose gaps reach 2.2 eV, it fell short of all 14 measured coefficients, typically by a third. Our checks add no k-points between the lines that a note describes, so a value can occasionally be off by several times what they show, above all where many bands cross near an edge, as in a supercell."}, "notes": ["Each mass is that of one parabolic band with as many holes and the same conductivity or Seebeck coefficient.", "The values without an axis are for grains of all orientations side by side.", "While one sign of carrier conducts, the coefficient depends on how the relaxation time changes with energy, and not on its length. The second set of values has scattering in proportion to the density of states, which in doped crystals missed measurements by more, nearly always falling short, and sometimes had the wrong sign.", "Doping only moves the Fermi level in the static crystal's bands, which is crude at 10²¹ per cm³. Phonon drag and polarons are left out, and whether the crystal can be so doped or so heated isn't calculated.", "The remaining notes are on the crystal's structure and ground state.", "The gap in r²SCAN is typically 20 to 30% too narrow, by our tests.", "With spin–orbit coupling a gap in r²SCAN is usually too narrow, so it needn't be nearer the real one than the gap without."], "caution": "Some of these results are doubtful; see the notes after them.", "values": {"net_doping_per_cm3": [1e+18, 1e+19, 1e+20, 1e+21], "seebeck_coefficient_microvolt_per_K": {"300 K": [609, 412, 224, 90], "600 K": [726, 528, 333, 161], "900 K": [789, 591, 394, 208]}, "seebeck_coefficient_with_scattering_by_density_of_states_microvolt_per_K": {"300 K": [539, 342, 154, 24], "600 K": [644, 446, 251, 88], "900 K": [713, 515, 319, 142]}, "seebeck_coefficient_by_axis_microvolt_per_K": {"a": {"300 K": [640, 442, 254, 110], "600 K": [755, 557, 361, 180], "900 K": [808, 610, 412, 221]}, "b": {"300 K": [598, 401, 211, 75], "600 K": [708, 510, 315, 146], "900 K": [776, 578, 382, 199]}, "c": {"300 K": [628, 432, 252, 124], "600 K": [760, 562, 367, 184], "900 K": [807, 609, 411, 217]}}, "conductivity_over_relaxation_time_1e18_per_ohm_m_s": {"300 K": [0.014, 0.14, 1.3, 9.2], "600 K": [0.0096, 0.096, 0.94, 7.8], "900 K": [0.0076, 0.076, 0.75, 6.8]}, "conductivity_over_relaxation_time_by_axis_1e18_per_ohm_m_s": {"a": {"300 K": [0.0085, 0.085, 0.85, 8.0], "600 K": [0.0077, 0.077, 0.76, 7.2], "900 K": [0.0068, 0.068, 0.68, 6.5]}, "b": {"300 K": [0.03, 0.3, 2.7, 16], "600 K": [0.018, 0.18, 1.8, 14], "900 K": [0.013, 0.13, 1.3, 11]}, "c": {"300 K": [0.0032, 0.032, 0.3, 3.0], "600 K": [0.0029, 0.029, 0.29, 2.8], "900 K": [0.0026, 0.026, 0.26, 2.5]}}, "fermi_level_below_the_valence_band_top_eV": {"300 K": [-0.12, -0.06, 0.01, 0.11], "600 K": [-0.31, -0.19, -0.07, 0.08], "900 K": [-0.53, -0.35, -0.17, 0.03]}, "conductivity_mass_in_electron_masses": {"300 K": [2.0, 2.0, 2.2, 3.1], "600 K": [2.9, 2.9, 3.0, 3.6], "900 K": [3.7, 3.7, 3.7, 4.1]}, "seebeck_mass_in_electron_masses": {"300 K": [2.4, 2.5, 2.5, 3.2], "600 K": [3.0, 3.0, 3.1, 3.4], "900 K": [3.3, 3.3, 3.3, 3.4]}, "highest_power_factor_over_relaxation_time_1e10_W_per_m_K2_s": {"300 K": 7.8, "600 K": 20, "900 K": 30}, "doping_at_that_power_factor_per_cm3": {"300 K": 5e+20, "600 K": 1e+21, "900 K": 1e+21}, "seebeck_coefficient_at_that_power_factor_microvolt_per_K": {"300 K": 125, "600 K": 161, "900 K": 208}, "gap_of_these_bands_eV": 2.63}, "structure": {"cell": {"a": 7.915, "b": 4.233, "c": 10.557}, "sites": [["Pb", "4c", 0.1803, 0.25, 0.0794], ["O", "4c", 0.3858, 0.25, 0.4656], ["H", "4c", 0.3146, 0.25, 0.3911], ["I", "4c", 0.4483, 0.25, 0.8189]], "relaxed_in": "r²SCAN", "starting_structure": "a measured one from the Crystallography Open Database"}, "ground_state": {"method": "r²SCAN", "program": "dft", "energy_above_hull_meV_per_atom": 0, "magnetic_order": "none"}, "notes_on_the_results": {"notes": ["The bands have a gap of 2.63 eV, against a gap of 3.24 eV without spin–orbit coupling.", "Within 0.3 eV of their top, the valence bands have maxima at Γ (one valley), at the zone-boundary point k = (0, 0, 0.5) (one valley, 0.05 eV lower), at a point near k = (0, 0, 0.28) (2 valleys, 0.18 eV lower) and at the zone-boundary point k = (0, 0.5, 0) (one valley, 0.21 eV lower). Here k is in the reciprocal axes of the conventional cell. Valleys with a barrier of under 15 meV between them count as one. Where two bands cross, the interpolation can make the crossing look like a valley.", "The sums count the calculated bands' states within 1.2 eV of the band edges, with BoltzTraP2's limit on the Fermi function's argument (fd._FD_XMAX) set to 60. For the second set, our script finds the mean squared velocity at each energy in bins of 0.005 meV, on up to eight randomly shifted k-meshes.", "BoltzTraP2 interpolated the bands from 598 k-points that symmetry leaves distinct, and misses further points near the edges by about 1 meV. The crystal's lattice planes lie up to 10.6 Å apart, so each k-point near a band edge was put on a line of 12 across the zone, at right angles to those planes. As a check, the sums were repeated with lines of half as many, and with a Fourier series that is smoother from one line to the next, each time with other random shifts. That changes the given tables of Seebeck coefficients and conductivities by 2% or less, with a coefficient's size taken as at least 86 μV/K and at most 500.", "The highest power factor is sought among the dopings of 10¹⁷ to 10²¹ per cm³ that give the coefficient the carriers' own sign, and leave the Fermi level within 0.5 eV of the gap. At 600 and 900 K it is still rising at one of those limits."]}, "run_times": {"this_property": ["r²SCAN+SOC single point with band energies, 3 runs (16 atoms, 36 k-points): from 12 s (bands at 30 k-points) to 52 s (bands at 180 k-points) on 16 vCPUs (AMD EPYC), summing to 1.8 min.", "r²SCAN+SOC single point with band energies, 2 runs (16 atoms, 36 k-points): 91 s (bands at 164 k-points) and 3.6 min (bands at 165 k-points) on 16 vCPUs (Intel Xeon).", "BoltzTraP2, band interpolation and Boltzmann transport, 3 runs (16 atoms, 12 bands): from 14 s (598 irreducible k-points) to 15 s (467 irreducible k-points) on 4 vCPUs (AMD EPYC), summing to 44 s.", "BoltzTraP2, band interpolation and search for valleys (16 atoms, 12 bands, 275 irreducible k-points): 4 s on 4 vCPUs (Intel Xeon).", "Together these used 1.9 vCPU-hours."]}}